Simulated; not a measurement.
{"series": "Responses to fields and strains: AlN with 4 X on cation sites and 4 Si on cation sites, in a cell of 48 formula units, as a film at +1% strain", "what_changes": "the element X", "about": "These values are gathered from the members' own records, and the series may have further members that aren't given here. A pair of members is compared in the methods that have both. The methods disagree on it if two put it in opposite orders, each by more than any stated margin, and it's otherwise too close to tell if one is within that margin. Signs are counted likewise. A percentage is null where the mean size is within the margin. Agreement between methods doesn't show that they're right.", "quantities": [{"quantity": "the wurtzite phase's static permittivity along c", "methods_and_checks": ["DFT, for one domain at 0 K, from structures that the learned potential PET-MAD proposed. Each functional has its own relaxations. Against measurements, the static permittivity of stress-free cells in r²SCAN+rVV10 had errors of −35 to +15% (9 values) in AlN and its alloys."], "members": [{"member": "Mg", "r²SCAN+rVV10": 9.5, "r²SCAN": 9.52, "PBEsol": 10.22, "LDA": 9.95}, {"member": "Ca", "r²SCAN+rVV10": 10.12, "r²SCAN": 10.14, "PBEsol": 10.85, "LDA": 10.6}, {"member": "Zn", "r²SCAN+rVV10": 9.73, "r²SCAN": 9.76, "PBEsol": 10.46, "LDA": 10.17}], "agreement": {"margin": 0.05, "all methods": {"on_each_member's_sign": {"agree": 3, "disagree": 0}, "on_each_pair's_order": {"agree": 3, "disagree": 0}}, "r²SCAN against r²SCAN+rVV10": {"on_each_member's_sign": {"agree": 3, "disagree": 0}, "on_each_pair's_order": {"agree": 3, "disagree": 0}, "mean_difference": 0.0233, "mean_absolute_difference_as_percent_of_the_mean_size": 0.2, "mean_absolute_difference_in_changes_between_members_as_percent_of_their_mean_size": 1.6}, "PBEsol against r²SCAN+rVV10": {"on_each_member's_sign": {"agree": 3, "disagree": 0}, "on_each_pair's_order": {"agree": 3, "disagree": 0}, "mean_difference": 0.727, "mean_absolute_difference_as_percent_of_the_mean_size": 7.4, "mean_absolute_difference_in_changes_between_members_as_percent_of_their_mean_size": 1.6}, "LDA against r²SCAN+rVV10": {"on_each_member's_sign": {"agree": 3, "disagree": 0}, "on_each_pair's_order": {"agree": 3, "disagree": 0}, "mean_difference": 0.457, "mean_absolute_difference_as_percent_of_the_mean_size": 4.7, "mean_absolute_difference_in_changes_between_members_as_percent_of_their_mean_size": 6.5}}}, {"quantity": "the wurtzite phase's e33, in C/m²", "methods_and_checks": ["DFT, for one domain at 0 K, from structures that the learned potential PET-MAD proposed. Each functional has its own relaxations. Against measurements, the constants e of stress-free cells in r²SCAN+rVV10 had errors of −13 to +24% (14 values) in AlN and its alloys."], "members": [{"member": "Mg", "r²SCAN+rVV10": 1.69, "r²SCAN": 1.63, "PBEsol": 1.78, "LDA": 1.85}, {"member": "Ca", "r²SCAN+rVV10": 1.72, "r²SCAN": 1.66, "PBEsol": 1.8, "LDA": 1.87}, {"member": "Zn", "r²SCAN+rVV10": 1.58, "r²SCAN": 1.53, "PBEsol": 1.68, "LDA": 1.75}], "agreement": {"margin": 0.015, "all methods": {"on_each_member's_sign": {"agree": 3, "disagree": 0}, "on_each_pair's_order": {"agree": 3, "disagree": 0}}, "r²SCAN against r²SCAN+rVV10": {"on_each_member's_sign": {"agree": 3, "disagree": 0}, "on_each_pair's_order": {"agree": 3, "disagree": 0}, "mean_difference": -0.0567, "mean_absolute_difference_as_percent_of_the_mean_size": 3.4, "mean_absolute_difference_in_changes_between_members_as_percent_of_their_mean_size": 7.1}, "PBEsol against r²SCAN+rVV10": {"on_each_member's_sign": {"agree": 3, "disagree": 0}, "on_each_pair's_order": {"agree": 3, "disagree": 0}, "mean_difference": 0.09, "mean_absolute_difference_as_percent_of_the_mean_size": 5.4, "mean_absolute_difference_in_changes_between_members_as_percent_of_their_mean_size": 14.3}, "LDA against r²SCAN+rVV10": {"on_each_member's_sign": {"agree": 3, "disagree": 0}, "on_each_pair's_order": {"agree": 3, "disagree": 0}, "mean_difference": 0.16, "mean_absolute_difference_as_percent_of_the_mean_size": 9.6, "mean_absolute_difference_in_changes_between_members_as_percent_of_their_mean_size": 14.3}}}, {"quantity": "the wurtzite phase's d33 with its plane clamped, in pm/V", "methods_and_checks": ["DFT, for one domain at 0 K, from structures that the learned potential PET-MAD proposed. Each functional has its own relaxations. Against measurements, the constants d of stress-free cells in r²SCAN+rVV10 had errors of −22 to +28% (9 values) in AlN and its alloys."], "members": [{"member": "Mg", "r²SCAN+rVV10": 5.05, "r²SCAN": 4.88, "PBEsol": 5.81, "LDA": 5.78}, {"member": "Ca", "r²SCAN+rVV10": 5.55, "r²SCAN": 5.4, "PBEsol": 6.35, "LDA": 6.33}, {"member": "Zn", "r²SCAN+rVV10": 4.49, "r²SCAN": 4.35, "PBEsol": 5.18, "LDA": 5.14}], "agreement": {"margin": 0.05, "all methods": {"on_each_member's_sign": {"agree": 3, "disagree": 0}, "on_each_pair's_order": {"agree": 3, "disagree": 0}}, "r²SCAN against r²SCAN+rVV10": {"on_each_member's_sign": {"agree": 3, "disagree": 0}, "on_each_pair's_order": {"agree": 3, "disagree": 0}, "mean_difference": -0.153, "mean_absolute_difference_as_percent_of_the_mean_size": 3.0, "mean_absolute_difference_in_changes_between_members_as_percent_of_their_mean_size": 2.8}, "PBEsol against r²SCAN+rVV10": {"on_each_member's_sign": {"agree": 3, "disagree": 0}, "on_each_pair's_order": {"agree": 3, "disagree": 0}, "mean_difference": 0.75, "mean_absolute_difference_as_percent_of_the_mean_size": 14.9, "mean_absolute_difference_in_changes_between_members_as_percent_of_their_mean_size": 10.4}, "LDA against r²SCAN+rVV10": {"on_each_member's_sign": {"agree": 3, "disagree": 0}, "on_each_pair's_order": {"agree": 3, "disagree": 0}, "mean_difference": 0.72, "mean_absolute_difference_as_percent_of_the_mean_size": 14.3, "mean_absolute_difference_in_changes_between_members_as_percent_of_their_mean_size": 12.3}}}, {"quantity": "the wurtzite phase's thickness coupling kt², in %", "methods_and_checks": ["DFT, for one domain at 0 K, from structures that the learned potential PET-MAD proposed. Each functional has its own relaxations. Against measurements, the coupling of stress-free cells in r²SCAN+rVV10 had errors of −4 to +94% (7 values) in AlN and its alloys."], "members": [{"member": "Mg", "r²SCAN+rVV10": 9.2, "r²SCAN": 8.6, "PBEsol": 10.3, "LDA": 10.8}, {"member": "Ca", "r²SCAN+rVV10": 9.6, "r²SCAN": 9.1, "PBEsol": 10.6, "LDA": 11.2}, {"member": "Zn", "r²SCAN+rVV10": 7.6, "r²SCAN": 7.1, "PBEsol": 8.6, "LDA": 9.1}], "agreement": {"margin": 0.15, "all methods": {"on_each_member's_sign": {"agree": 3, "disagree": 0}, "on_each_pair's_order": {"agree": 3, "disagree": 0}}, "r²SCAN against r²SCAN+rVV10": {"on_each_member's_sign": {"agree": 3, "disagree": 0}, "on_each_pair's_order": {"agree": 3, "disagree": 0}, "mean_difference": -0.533, "mean_absolute_difference_as_percent_of_the_mean_size": 6.1, "mean_absolute_difference_in_changes_between_members_as_percent_of_their_mean_size": 5.0}, "PBEsol against r²SCAN+rVV10": {"on_each_member's_sign": {"agree": 3, "disagree": 0}, "on_each_pair's_order": {"agree": 3, "disagree": 0}, "mean_difference": 1.03, "mean_absolute_difference_as_percent_of_the_mean_size": 11.7, "mean_absolute_difference_in_changes_between_members_as_percent_of_their_mean_size": 5.0}, "LDA against r²SCAN+rVV10": {"on_each_member's_sign": {"agree": 3, "disagree": 0}, "on_each_pair's_order": {"agree": 3, "disagree": 0}, "mean_difference": 1.57, "mean_absolute_difference_as_percent_of_the_mean_size": 17.8, "mean_absolute_difference_in_changes_between_members_as_percent_of_their_mean_size": 5.0}}}, {"quantity": "the wurtzite phase's C33, in GPa", "methods_and_checks": ["DFT, for one domain at 0 K, from structures that the learned potential PET-MAD proposed. Each functional has its own relaxations. Against measurements, the stiffness of stress-free cells in r²SCAN+rVV10 had errors of −16 to +14% (19 values) in AlN and its alloys."], "members": [{"member": "Mg", "r²SCAN+rVV10": 334.0, "r²SCAN": 334.0, "PBEsol": 306.0, "LDA": 320.0}, {"member": "Ca", "r²SCAN+rVV10": 309.0, "r²SCAN": 308.0, "PBEsol": 283.0, "LDA": 296.0}, {"member": "Zn", "r²SCAN+rVV10": 353.0, "r²SCAN": 352.0, "PBEsol": 324.0, "LDA": 340.0}], "agreement": {"margin": 1.5, "all methods": {"on_each_member's_sign": {"agree": 3, "disagree": 0}, "on_each_pair's_order": {"agree": 3, "disagree": 0}}, "r²SCAN against r²SCAN+rVV10": {"on_each_member's_sign": {"agree": 3, "disagree": 0}, "on_each_pair's_order": {"agree": 3, "disagree": 0}, "mean_difference": -0.667, "mean_absolute_difference_as_percent_of_the_mean_size": 0.2, "mean_absolute_difference_in_changes_between_members_as_percent_of_their_mean_size": 2.3}, "PBEsol against r²SCAN+rVV10": {"on_each_member's_sign": {"agree": 3, "disagree": 0}, "on_each_pair's_order": {"agree": 3, "disagree": 0}, "mean_difference": -27.7, "mean_absolute_difference_as_percent_of_the_mean_size": 8.3, "mean_absolute_difference_in_changes_between_members_as_percent_of_their_mean_size": 6.8}, "LDA against r²SCAN+rVV10": {"on_each_member's_sign": {"agree": 3, "disagree": 0}, "on_each_pair's_order": {"agree": 3, "disagree": 0}, "mean_difference": -13.3, "mean_absolute_difference_as_percent_of_the_mean_size": 4.0, "mean_absolute_difference_in_changes_between_members_as_percent_of_their_mean_size": 2.3}}}]}